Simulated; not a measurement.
{"series": "The size of Fe on a site of Zn in crystals with a gap, at the charge 0", "what_changes": "the host", "about": "These values are gathered from the members' own records, and the series may have further members that aren't given here. A pair of members is compared in the methods that have both. The methods disagree on it if two put it in opposite orders, each by more than any stated margin, and it's otherwise too close to tell if one is within that margin. Signs are counted likewise. A percentage is null where the mean size is within the margin. Agreement between methods doesn't show that they're right.", "quantities": [{"quantity": "the relaxation volume, in Å³", "methods_and_checks": ["Plane-wave PAW DFT, from supercells' stresses, with each method on its own lattice. Against measurements, and as a share of their mean size, HSE06 missed the volumes of 12 dopants in Si, Ge, GaAs and diamond by 20% on average, the pressure shifts of 16 levels in Si, Ge, GaAs and InP by 19%, and the traceless dipoles of 6 defects in Si and diamond by 26%, with every clear sign right. Most of those levels' shifts are largely the band's own. No other host was checked, and so no oxide or nitride."], "members": [{"member": "wurtzite ZnO", "HSE06": 1.4, "DD-r²SCAN": 1.6, "HSEsol": 1.3}, {"member": "zinc-blende ZnSe", "HSE06": 1.8, "DD-r²SCAN": 2.1, "r²SCAN": 0.7}, {"member": "zinc-blende ZnTe", "HSE06": 2.2, "DD-r²SCAN": 2.1, "r²SCAN": 0.3}], "agreement": {"margin": 0.7, "all methods": {"on_each_member's_sign": {"agree": 1, "disagree": 0, "too_close_to_tell": 2}, "on_each_pair's_order": {"agree": 0, "disagree": 0, "too_close_to_tell": 3}}, "DD-r²SCAN against HSE06": {"on_each_member's_sign": {"agree": 3, "disagree": 0}, "on_each_pair's_order": {"agree": 0, "disagree": 0, "too_close_to_tell": 3}, "mean_difference": 0.133, "mean_absolute_difference_as_percent_of_the_mean_size": 11.1, "mean_absolute_difference_in_changes_between_members_as_percent_of_their_mean_size": null}, "r²SCAN against HSE06": {"on_each_member's_sign": {"agree": 0, "disagree": 0, "too_close_to_tell": 2}, "on_each_pair's_order": {"agree": 0, "disagree": 0, "too_close_to_tell": 1}, "mean_difference": -1.5, "mean_absolute_difference_as_percent_of_the_mean_size": 75.0, "mean_absolute_difference_in_changes_between_members_as_percent_of_their_mean_size": null}}}]}